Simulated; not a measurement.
{"formula": "BaNi3V2O8(OH)2", "space_group": "R-3m", "property": "refractive index and optical absorption", "method": {"name": "r²SCAN+U by independent particles, moved to HSE06's gap, without excitons, local fields, phonons or spin–orbit coupling", "program": "dft", "known_error": "We have no test on magnets, and in our tests on 54 other crystals with direct gaps over 1.2 eV, it missed the refractive index measured below the gap by 3% on average."}, "notes": ["In a magnet one shift for all transitions is crude, and those within an ion's own shell, which colour many such crystals, are missing. Its magnetic order, with its orbitals, has less symmetry than the given structure, and so adds to any difference between polarisations. Domains, or warmth, would average that part out.", "The onsets share the error of HSE06's gap. In our tests on 44 magnetic insulators of 3d metals, HSE06 missed the measured gap, mostly an edge of absorption, by 0.7 eV on average, and was usually too wide.", "The remaining notes are on the crystal's structure and ground state.", "In our tests on oxides of divalent Mn or Ni, the gap in r²SCAN with a U was mostly too narrow, by up to 1.8 eV.", "r²SCAN+U can choose the wrong magnetic order, or give one to a crystal that really has none."], "caution": "Some of these results are doubtful; see the notes after them.", "values": {"refractive_index_at_long_wavelengths": 2.01, "electronic_permittivity": 4.03, "refractive_index_at_589_nm": 2.06, "refractive_index_at_589_nm_by_polarisation": {"across c": 2.05, "along c": 2.09}, "birefringence_at_long_wavelengths": 0.051, "birefringence_at_589_nm": 0.049, "abbe_number": 24, "onset_of_direct_absorption_at_1_per_μm_eV": 3.95, "onset_above_band_gap_eV": 0.12, "onset_of_direct_absorption_at_10_per_μm_eV": 4.69, "direct_absorption_at_589_nm_per_μm": 0, "efficiency_of_an_ideal_solar_cell_0.5_μm_thick_by_direct_absorption_percent": 0.1}, "structure": {"cell": {"a": 5.868, "c": 20.981}, "sites": [["Ba", "3a", 0, 0, 0], ["Ni", "9d", 0.5, 0, 0.5], ["V", "6c", 0, 0, 0.4153], ["O", "6c", 0, 0, 0.2123], ["O", "6c", 0, 0, 0.336], ["O", "18h", 0.1632, 0.8368, 0.5593], ["H", "6c", 0, 0, 0.2592]], "relaxed_in": "r²SCAN+U (U = 2.4 eV on Ni and 1 eV on V)", "starting_structure": "a calculated one from the Materials Project"}, "ground_state": {"method": "r²SCAN+U", "program": "dft", "energy_above_hull_meV_per_atom": 0, "magnetic_order": "antiferromagnetic"}, "notes_on_the_results": {"notes": ["Every transition is moved up by 1.10 eV, which makes the least direct gap 3.85 eV, as in HSE06. That is also its band gap, to within 0.02 eV.", "The transition across r²SCAN+U's least direct gap is weak: its Kane energy 2|p|²/m is 0.01 eV, as a mean over polarisations (0.02 across c and 0.00 along c). No transition at that point up to 3.0 eV higher has a mean Kane energy of 1 eV.", "Some polarisation reaches 1 per μm at 3.88 eV, and at 4.04 eV all of them do, a spread of 0.15 eV. By axis, it is first reached at 3.90 eV across c and 4.04 eV along c.", "Up to 11 eV, the mean ε₂, smoothed, has peaks of 4.4 at 7.2 eV and 5.0 at 8.6 eV.", "The order of its spins splits polarisations that the given structure makes alike, so the spread of the onsets is unsure, and the birefringence may owe something to that order.", "The remaining notes are on the crystal's structure and ground state.", "The crystal's relaxation began in space group C2/m with 18 atoms in the primitive cell, and ended within 0.03 Å of the higher symmetry of space group R-3m."]}, "run_times": {"this_property": ["HSE06 single point with band energies (36 atoms, 18 k-points, bands at 7 k-points, spin-polarised): 3.4 min on 16 vCPUs (AMD EPYC).", "r²SCAN+U single point with independent-particle optics, 2 runs (36 atoms, 96 k-points, spin-polarised): 4.2 min (1 k-point for the optics, 113 empty bands) and 69 min (156 empty bands) on 16 vCPUs (AMD EPYC).", "Together these used 20 vCPU-hours."]}}